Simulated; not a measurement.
{"material": "amorphous SiO₂/largely crystalline HfO₂ with an oxide layer of 75% Sn and 25% C", "family": "dipole layers between amorphous silica and largely crystalline hafnia", "design": {"dopant": "C", "codopant": "Sn", "share": 75}, "added_cations_1e14_per_cm2": {"C": 1.81, "Sn": 5.44}, "method": "Learned potentials made this structure. NEP89 quenched the two films, and PET-MAD relaxed them, and then, with every mass set to 25 u, melted the middle of the stack at 5000 K, held it at 3200 K for 4.5 ps, cooled it to 1400 K in 9 ps and then to 100 K, and relaxed it. r²SCAN at 500 eV (PAW, Γ point, dipole correction) then relaxed it for up to 12 steps, towards 0.12 eV/Å. Atoms tagged 0 stayed where the potentials put them, and those tagged 2 moved as one body. The undoped stacks' and crystalline oxides' values were calculated beforehand in the DFT code, with the same PAW files. A threshold shift is the vacuum step of a blank, which is the same stack with a layer of HfO₂, less this stack's. In trials with C alone, no chain of bonds joined the silica to the hafnia in 12 of 16 cells. The shift of such a cell is that of two separate faces with the oxide between them, and not of a bonded gate stack. About half of the carbon was free CO₂.", "check_against_measurements": "This method missed its check: for six elements, differences between mean shifts were 0.32 V off, where 0.25 was allowed and predicting no change gives 0.44. That supports a large change's direction, and not its size. The other quantities are unchecked. No measured shift was compared for C. No measured shift was compared for Sn.", "limits": "There is no silicon channel, gate metal or fixed charge, and the layer was put at the interface by hand. The potentials have no explicit long-range electrostatics. PET-MAD's energies favour large dipoles more than r²SCAN's do, so it probably exaggerates differences between layers. The slab's free faces can set its gap. The melt's height is fixed by an assumed volume for each oxide, which the added thickness mostly repeats.", "note": "This is one small glass. Its step scatters from glass to glass by 0.6 to 1.2 V, depending on the layer, so only the mean of many is a prediction. A state's shares are as the DFT code divides it among the atoms, and another division would give other shares.", "zero_of_the_shifts": "The blank only adds HfO₂ to HfO₂, which should shift nothing, yet its vacuum step lies 0.26 ± 0.05 V from that of the stack with no layer, for an unknown cause. So the zero of these shifts is unsure by about that much, and those from the blank were mostly more negative than the measured ones. This layer's mean shift is negative from the blank and positive from the stack with no layer, so the calculation doesn't show which way it moves a threshold.", "threshold_shift_of_all_cells_V": {"mean": -0.036, "standard_error": 0.083, "cells": 109, "mean_from_the_stack_with_no_layer": 0.243}, "r2SCAN": {"vacuum_step_hafnia_less_silica_eV": -2.022, "slab_gap_eV": 3.415, "highest_filled_state_shares": {"O": 0.96, "Si": 0.01, "Hf": 0.01, "C": 0.0, "Sn": 0.01}, "lowest_empty_state_shares": {"O": 0.58, "Si": 0.02, "Hf": 0.06, "C": 0.01, "Sn": 0.33}, "threshold_shift_V": 0.876, "largest_force_left_eV_per_angstrom": 0.106, "dopants": {"C": {"effective_coordination_number": 2.29, "oxygen_bond_angstrom": 1.212, "share_of_its_oxygens_on_Si": 0.0, "share_of_its_oxygens_on_Hf": 0.2}, "Sn": {"effective_coordination_number": 5.19, "oxygen_bond_angstrom": 2.039, "share_of_its_oxygens_on_Si": 0.25, "share_of_its_oxygens_on_Hf": 0.58}}, "Si_O_Si_bridges": 44, "oxygens_on_one_Si": 8, "O_O_bonds": 0}, "structure_from_the_learned_potentials": {"cell_angstrom": [10.5, 10.5, 30.0], "elements": "O O O O O O O O O Si O O Si Si O Si Si Si O O O O O O O Si O O O O O Si O O O O O O O O O O Si Si Si O Si O O O Si O O O Si Si O O Si Si Si O Si O Si Si O O Si O Si Si O Hf O O Hf Hf Hf O O Hf Hf O O O O Hf O O O O Hf Hf Hf Hf Hf O O O O Hf Hf O O O Hf O Hf O O O Hf Hf O O Hf O O Hf O Hf O O O Hf Hf O O O O O O Hf O O O O O O O O O O O C O O O Sn O O O O O O O C Sn O Sn O Sn Sn O Sn O O", "tags": "011011101101010001010010001001110010000111001101111111010001000001001111211122121221111211221111112221122222122211212222221212211111221222121111111111111111111111111111", "positions_angstrom": [[2.528, 2.356, 7.978], [2.066, 10.104, 14.532], [9.849, 0.943, 10.52], [9.384, 2.866, 5.706], [3.216, 2.989, 12.421], [1.549, 4.687, 11.363], [10.288, 0.035, 12.824], [5.701, 1.542, 8.364], [4.595, 1.616, 10.824], [2.168, 8.312, 9.948], [9.777, 0.232, 5.975], [1.579, 7.205, 10.986], [1.121, 2.605, 8.752], [9.996, 1.424, 12.092], [4.651, 5.591, 5.436], [5.046, 5.304, 8.59], [5.757, 1.38, 6.751], [9.985, 9.912, 9.955], [10.267, 6.33, 7.791], [8.641, 2.198, 12.53], [6.161, 8.542, 8.093], [0.676, 4.146, 8.596], [3.836, 10.234, 16.349], [8.3, 8.687, 6.424], [2.06, 7.514, 8.576], [2.782, 2.344, 6.36], [4.116, 0.853, 13.675], [6.246, 7.569, 5.65], [6.214, 5.723, 7.558], [8.938, 8.997, 10.807], [1.082, 9.529, 10.023], [0.548, 5.944, 11.217], [2.756, 3.814, 5.672], [6.211, 10.37, 6.276], [7.074, 2.284, 10.441], [10.495, 1.789, 7.911], [9.468, 9.701, 8.43], [2.093, 6.323, 6.267], [4.251, 1.66, 6.138], [3.754, 8.808, 9.91], [1.615, 2.32, 10.254], [6.277, 8.589, 10.644], [6.706, 8.83, 6.596], [8.045, 3.649, 6.292], [3.232, 0.585, 15.062], [5.963, 2.391, 12.815], [3.29, 5.213, 6.254], [7.494, 8.18, 12.887], [0.646, 2.474, 12.554], [4.921, 6.595, 9.536], [4.442, 1.921, 12.469], [5.337, 3.955, 9.463], [7.145, 0.131, 11.993], [10.428, 6.27, 12.667], [1.117, 7.121, 7.305], [7.202, 1.758, 11.974], [1.428, 1.684, 5.711], [7.371, 4.934, 5.464], [9.78, 4.975, 8.557], [1.803, 3.137, 11.647], [6.162, 5.963, 5.953], [6.855, 2.518, 6.315], [9.676, 9.382, 6.859], [8.59, 4.231, 7.732], [10.389, 1.69, 6.279], [5.258, 8.187, 9.477], [3.717, 4.89, 7.785], [0.492, 8.458, 6.614], [7.498, 9.109, 11.559], [9.811, 5.549, 10.149], [5.608, 2.369, 9.751], [0.022, 6.672, 14.223], [3.507, 9.097, 24.564], [3.504, 4.261, 19.129], [5.465, 3.066, 19.229], [6.895, 8.107, 20.607], [1.758, 2.697, 24.134], [1.759, 7.946, 24.132], [8.767, 6.144, 16.766], [7.01, 6.656, 24.5], [2.788, 4.548, 17.002], [3.508, 5.282, 23.034], [5.259, 7.945, 24.132], [1.439, 6.46, 14.997], [5.113, 5.548, 18.853], [9.409, 5.774, 14.972], [6.954, 5.525, 20.826], [0.012, 0.032, 23.033], [0.063, 0.19, 20.95], [3.537, 5.48, 20.867], [0.006, 3.847, 24.557], [5.257, 9.412, 22.744], [1.744, 1.339, 20.325], [5.014, 1.489, 20.448], [5.18, 6.983, 20.316], [0.163, 9.147, 18.45], [6.913, 4.434, 19.094], [0.223, 7.975, 20.236], [0.009, 6.658, 24.5], [3.51, 1.407, 24.506], [1.759, 4.161, 22.742], [8.77, 7.106, 20.423], [3.639, 9.416, 18.143], [8.761, 9.416, 22.74], [1.761, 1.434, 22.552], [8.762, 6.687, 22.546], [8.758, 2.695, 24.127], [0.009, 9.099, 24.558], [9.02, 1.457, 20.443], [7.006, 3.846, 24.553], [5.255, 1.433, 22.546], [7.01, 1.406, 24.497], [10.398, 4.221, 19.394], [1.888, 6.935, 20.505], [5.258, 6.684, 22.549], [7.564, 7.55, 16.165], [5.257, 2.696, 24.127], [8.758, 4.164, 22.739], [8.764, 1.436, 22.544], [0.008, 5.281, 23.032], [1.761, 6.683, 22.549], [7.009, 0.029, 23.031], [3.437, 0.316, 21.001], [3.509, 3.848, 24.56], [1.702, 5.474, 19.096], [7.008, 5.281, 23.032], [3.509, 0.03, 23.038], [10.388, 5.536, 20.924], [9.565, 0.714, 18.662], [2.227, 7.906, 17.91], [3.47, 8.079, 20.363], [7.186, 4.709, 16.983], [1.761, 9.41, 22.74], [8.76, 7.948, 24.128], [7.081, 0.546, 20.639], [3.508, 6.656, 24.504], [0.009, 1.406, 24.504], [5.256, 4.162, 22.738], [0.034, 4.5, 17.223], [7.009, 9.097, 24.557], [8.488, 3.27, 19.685], [8.535, 0.089, 14.875], [1.882, 10.356, 18.84], [5.311, 8.212, 18.533], [10.344, 7.236, 17.406], [4.969, 8.259, 14.557], [10.292, 9.809, 16.628], [8.693, 5.741, 18.893], [5.031, 0.2, 18.976], [8.767, 0.871, 16.794], [7.776, 2.624, 17.199], [8.71, 8.665, 19.038], [4.223, 7.398, 14.431], [1.59, 2.79, 18.636], [5.722, 9.141, 14.697], [2.762, 2.036, 15.615], [3.329, 2.74, 20.448], [7.364, 3.501, 16.31], [1.562, 6.205, 16.99], [10.013, 8.257, 14.395], [1.378, 2.974, 16.634], [0.19, 2.721, 20.691], [6.827, 9.514, 19.013], [0.169, 10.307, 14.717], [10.423, 1.775, 15.839], [8.001, 8.699, 14.684], [7.193, 10.299, 17.262], [7.167, 3.37, 15.145]]}, "structure_after_r2SCAN": {"cell_angstrom": [10.5, 10.5, 30.0], "elements": "O O O O O O O O O Si O O Si Si O Si Si Si O O O O O O O Si O O O O O Si O O O O O O O O O O Si Si Si O Si O O O Si O O O Si Si O O Si Si Si O Si O Si Si O O Si O Si Si O Hf O O Hf Hf Hf O O Hf Hf O O O O Hf O O O O Hf Hf Hf Hf Hf O O O O Hf Hf O O O Hf O Hf O O O Hf Hf O O Hf O O Hf O Hf O O O Hf Hf O O O O O O Hf O O O O O O O O O O O C O O O Sn O O O O O O O C Sn O Sn O Sn Sn O Sn O O", "tags": "011011101101010001010010001001110010000111001101111111010001000001001111211122121221111211221111112221122222122211212222221212211111221222121111111111111111111111111111", "positions_angstrom": [[2.528, 2.356, 7.978], [1.902, 9.824, 14.504], [9.783, 0.963, 10.517], [9.384, 2.866, 5.706], [3.111, 2.897, 12.458], [1.607, 4.707, 11.3], [10.314, 0.099, 12.803], [5.701, 1.542, 8.364], [4.508, 1.605, 10.795], [2.142, 8.333, 9.937], [9.777, 0.232, 5.975], [1.537, 7.23, 10.976], [1.121, 2.605, 8.752], [9.914, 1.466, 12.084], [4.651, 5.591, 5.436], [5.046, 5.304, 8.59], [5.757, 1.38, 6.751], [9.959, 9.931, 9.958], [10.267, 6.33, 7.791], [8.531, 2.137, 12.578], [6.161, 8.542, 8.093], [0.676, 4.146, 8.596], [3.709, 9.993, 16.238], [8.3, 8.687, 6.424], [2.06, 7.514, 8.576], [2.782, 2.344, 6.36], [3.921, 0.665, 13.574], [6.246, 7.569, 5.65], [6.214, 5.723, 7.558], [8.918, 9.003, 10.811], [1.058, 9.553, 10.023], [0.557, 5.93, 11.17], [2.756, 3.814, 5.672], [6.211, 10.37, 6.276], [6.986, 2.237, 10.513], [10.495, 1.789, 7.911], [9.468, 9.701, 8.43], [2.093, 6.323, 6.267], [4.251, 1.66, 6.138], [3.731, 8.822, 9.886], [1.589, 2.298, 10.256], [6.243, 8.591, 10.608], [6.706, 8.83, 6.596], [8.045, 3.649, 6.292], [3.069, 0.335, 14.964], [5.826, 2.236, 12.88], [3.29, 5.213, 6.254], [7.438, 8.042, 12.791], [0.49, 2.613, 12.49], [4.897, 6.6, 9.524], [4.315, 1.805, 12.446], [5.334, 3.953, 9.47], [7.082, 0.05, 12.038], [10.386, 6.178, 12.603], [1.117, 7.121, 7.305], [7.101, 1.675, 12.032], [1.428, 1.684, 5.711], [7.371, 4.934, 5.464], [9.78, 4.975, 8.557], [1.743, 3.148, 11.629], [6.162, 5.963, 5.953], [6.855, 2.518, 6.315], [9.676, 9.382, 6.859], [8.59, 4.231, 7.732], [10.389, 1.69, 6.279], [5.228, 8.191, 9.448], [3.717, 4.89, 7.785], [0.492, 8.458, 6.614], [7.462, 9.061, 11.53], [9.802, 5.529, 10.138], [5.561, 2.359, 9.753], [-0.11, 6.566, 14.146], [3.26, 8.828, 24.425], [3.292, 4.01, 18.998], [5.234, 2.82, 19.142], [6.661, 7.841, 20.486], [1.51, 2.428, 23.994], [1.511, 7.676, 23.992], [8.577, 5.946, 16.641], [6.762, 6.387, 24.361], [2.564, 4.293, 16.901], [3.26, 5.012, 22.894], [5.011, 7.676, 23.993], [1.278, 6.323, 14.957], [4.887, 5.295, 18.7], [9.248, 5.673, 14.851], [6.713, 5.246, 20.682], [-0.236, -0.237, 22.894], [-0.189, -0.077, 20.79], [3.302, 5.214, 20.726], [-0.242, 3.578, 24.418], [5.009, 9.143, 22.605], [1.493, 1.089, 20.181], [4.762, 1.226, 20.319], [4.958, 6.717, 20.19], [-0.099, 8.947, 18.376], [6.679, 4.172, 18.925], [-0.013, 7.711, 20.115], [-0.239, 6.389, 24.361], [3.262, 1.138, 24.367], [1.511, 3.892, 22.603], [8.538, 6.842, 20.298], [3.416, 9.163, 18.006], [8.513, 9.147, 22.601], [1.513, 1.165, 22.413], [8.514, 6.418, 22.406], [8.51, 2.426, 23.987], [-0.238, 8.83, 24.418], [8.764, 1.222, 20.318], [6.758, 3.576, 24.414], [5.007, 1.164, 22.407], [6.762, 1.137, 24.358], [10.153, 3.961, 19.262], [1.666, 6.689, 20.369], [5.01, 6.415, 22.409], [7.378, 7.372, 16.091], [5.009, 2.426, 23.988], [8.51, 3.895, 22.599], [8.516, 1.167, 22.405], [-0.24, 5.012, 22.892], [1.513, 6.414, 22.409], [6.761, -0.24, 22.892], [3.185, 0.061, 20.859], [3.261, 3.579, 24.42], [1.464, 5.21, 18.98], [6.76, 5.012, 22.892], [3.261, -0.239, 22.898], [10.137, 5.271, 20.789], [9.311, 0.486, 18.54], [2.067, 7.61, 17.85], [3.261, 7.814, 20.286], [7.001, 4.487, 16.821], [1.514, 9.14, 22.601], [8.512, 7.679, 23.989], [6.835, 0.279, 20.514], [3.26, 6.387, 24.364], [-0.239, 1.137, 24.364], [5.008, 3.893, 22.598], [-0.192, 4.277, 17.084], [6.761, 8.828, 24.418], [8.243, 3.008, 19.521], [8.337, -0.084, 14.76], [1.656, 10.112, 18.695], [5.084, 7.952, 18.414], [10.142, 7.024, 17.33], [4.76, 7.788, 14.457], [10.045, 9.592, 16.543], [8.453, 5.499, 18.756], [4.799, -0.054, 18.845], [8.524, 0.661, 16.674], [7.428, 2.36, 17.052], [8.463, 8.424, 18.936], [4.077, 6.864, 14.42], [1.292, 2.524, 18.504], [5.447, 8.737, 14.5], [2.556, 1.766, 15.55], [3.077, 2.474, 20.282], [7.301, 3.313, 16.153], [1.346, 5.966, 16.91], [9.849, 8.138, 14.297], [1.16, 2.744, 16.51], [-0.068, 2.47, 20.577], [6.587, 9.26, 18.881], [0.008, 10.13, 14.661], [10.209, 1.561, 15.755], [7.811, 8.527, 14.616], [6.974, 10.049, 17.135], [7.447, 3.251, 14.974]]}, "run_times": ["melt and quench of 2 cells with the learned potential PET-MAD, 64 runs (168 atoms): 2,251 to 5,944 s each on 4 vCPUs (AMD EPYC, Intel Xeon).", "r²SCAN relaxation, 119 runs (168 atoms): 182 to 920 s each on 16 vCPUs (AMD EPYC, Intel Xeon).", "HSE06 single point, 4 runs (168 atoms): 528 to 928 s each on 16 vCPUs (AMD EPYC, Intel Xeon)."]}